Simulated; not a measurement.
{"formula": "WNi", "space_group": "P2_1/m", "property": "plasma frequency and Fermi velocity", "method": {"name": "r²SCAN", "program": "The DFT code and BoltzTraP2 26.3.1", "known_error": "In our tests on 28 metals, its plasma frequencies missed the measured ones by 13% in the median and were mostly too high, most of all in the magnets Fe and FeSn, at 1.7 and 2.6 times the measured."}, "notes": ["BoltzTraP2 interpolated the bands from 1104 irreducible k-points. The sums over the Fermi surface are at 300 K, without spin–orbit coupling. The plasma frequency is Drude's, unscreened. All electrons are taken to have one mean free path λ, which isn't calculated. Correlations that make electrons heavier are left out."], "structure": {"cell": {"a": 2.603, "b": 4.189, "c": 4.824, "beta": 96.98}, "sites": [["W", "2e", 0.1054, 0.25, 0.3356], ["Ni", "2e", 0.4908, 0.25, 0.863]], "relaxed_in": "r²SCAN", "starting_structure": "a calculated one from the Alexandria database"}, "values": {"plasma_frequency_eV": 5.42, "rms_fermi_velocity_1e5_m_per_s": 4.13, "resistivity_times_mean_free_path_1e-16_ohm_m2": 7.95, "lowest_plasma_frequency_eV": 3.68, "highest_plasma_frequency_eV": 6.97, "resistivity_times_mean_free_path_along_best_axis_1e-16_ohm_m2": 5.74, "resistivity_times_mean_free_path_along_worst_axis_1e-16_ohm_m2": 13.5}, "ground_state": {"method": "r²SCAN", "program": "dft", "energy_above_hull_meV_per_atom": 107, "magnetic_order": "none"}, "notes_on_the_results": {"notes": ["The plasma frequency is 6.97 eV at 2° from a, 5.08 along b and 3.68 at 2° from the normal to the ab plane, with a root mean square of 5.42. On their own k-mesh, these sums have 0.86 states per eV and atom at the Fermi level.", "The resistivity times λ is 5.74 × 10⁻¹⁶ Ω m² at 4° from a, 7.75 along b and 13.5 at 4° from the normal to the ab plane, with a harmonic mean of 7.95."]}, "run_times": {"this_property": ["r²SCAN single point with band energies, 2 runs (4 atoms, 792 k-points): 20 s (bands at 414 k-points) and 21 s (bands at 320 k-points) on 4 vCPUs (Intel Xeon).", "r²SCAN single point with band energies (4 atoms, 792 k-points, bands at 1,104 k-points): 7 s on 16 vCPUs (Intel Xeon).", "BoltzTraP2, band interpolation and Boltzmann transport, 2 runs (4 atoms, 6 bands): 9 s (414 irreducible k-points) and 13 s (1,104 irreducible k-points) on 4 vCPUs (AMD EPYC).", "Together these used 6.1 vCPU-minutes."]}}